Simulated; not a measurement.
{"subject": "A step of wet etching: the Si–O bond of SiH₂(OH)–OSiH₃, attacked in water by HF₂⁻, with 3 further water molecules", "context": "The cluster is a free molecule that stands for one site of hydrogen silsesquioxane, with no lattice to hold it. The etchant is met in buffered and dilute HF. Clusters and etchants are crossed systematically, so this needn't be a workable etch, and one step's rate isn't a film's etch rate.", "cluster_smiles": "O[SiH2:1][O:2][SiH3]", "etchant_smiles": "[F-:3].F", "numbered_atoms": "1 is the centre, 2 leaves it, and 3 or an atom like it attacks. Protons on N, O, S and halogens are free to move, so the names are of the starting forms.", "total_charge": -1, "method": {"search": "A learned potential (OrbMol-v2), with a correction for the solvent that we fitted to DFT, searched at random for the complexes, intermediates and saddles, with protons passing directly or by way of the other molecules. It kept only paths on which the named etchant breaks the named bond, though a water may bind the centre too, and which leave the cluster's other bonds whole. So an attack by another of the molecules, on another bond or on a capping group may be faster. Most of that search ran on a quicker network that we taught to copy the potential, which then refined the lowest. All structures are closed shells, so no path by way of radicals, or of the solid's own electrons and holes, was searched.", "structures_and_vibrations": "B3LYP-D4 in PySCF, in a C-PCM continuum of water with SMD's radii (but at least 2 Å for metals), then converged the lowest candidates, followed each saddle downhill to both its ends by relaxations in short steps, and gave the vibrations, by differences of its forces. Its basis is def2-SVP on H to F, and def2-TZVP on heavier atoms without the main groups' f functions, with diffuse functions on N, chalcogens and halogens. Every structure, vibration and energy here is from DFT or beyond. ", "energies": "Final energies are single points by PySCF, in the def2-TZVPD basis with density fitting, in SMD's continuum of water at 25 °C, with SMD18's radii for Br and I and at least 2 Å for each metal. Elements past Kr have def2's scalar-relativistic core potentials, and there is no other relativity, no spin–orbit coupling and no counterpoise correction. The second continuum is C-PCM, with 1.2 times the van der Waals radii (1.32 Å for H, and at least 2.4 Å for metals) and no surface tensions. The values in a vacuum are on the same structures. There most ions with two or more negative charges don't bind their last electrons, which only the basis holds in. CCSD(T) is a composite estimate of its basis limit in a vacuum, with ωB97M-V's solvation energy added: Hartree–Fock in quadruple zeta, MP2's correlation extrapolated from triple and quadruple zeta (both by PySCF), and Psi4's DLPNO-CCSD(T) less its local MP2 in triple zeta, with its normal cut-offs, but for a tight one on pairs and looser ones on triples. The bases are jun-cc-pV(n+d)Z for H, B to F and Al to Cl, cc-pwCVnZ for the d block, and aug-cc-pwCVnZ less its highest diffuse shell for the heavier p block, with core potentials from Cu on. The d block's outer cores and the heavier p block's d shells are correlated, and other cores are frozen. On 14 small reactions of ours, the local approximation was 0.014 eV (0.6% of their mean size) from canonical CCSD(T) on average, and at most 0.04 eV (3%), and bound every complex a little too weakly.", "charges_and_bond_orders": "Charges, Wiberg's bond orders (both in intrinsic atomic orbitals) and frontier levels are ωB97M-V's in SMD. Atoms are numbered by their lines in that point's own structure, and angles are in degrees.", "free_energies": "A free energy adds to each method's energy the zero-point and thermal terms of a rigid rotor and harmonic oscillator, with Grimme's free-rotor entropy for soft modes, at 1 mol/L. Each state is the lowest arrangement that was found for it, with no symmetry number or entropy of conformers, so values are for one bond. Changes of conformer and of hydrogen bonds, the moves of protons away from an intermediate's centre or within the reactants' and products' complexes, and a metal's uptake of water are all taken to be fast.", "barriers_and_rates": "The barrier is the largest rise in free energy along the path, from the separate reactants, their complex, or any intermediate that is reached before that rise's top. B3LYP-D4, with estimated thermal terms, judges which minima off the path are so reached. But where such a minimum seemed deep enough to raise the barrier, and its way in lay within about 30 kJ/mol of that top, ωB97M-V at 25 °C settles it for all methods. Every method's barrier is along the path that is lowest by ωB97M-V, which needn't be its own lowest. Rates are Eyring's, with no tunnelling or recrossing. The continuum is that of pure water at 25 °C at every temperature, which is a rough stand-in for a hot or concentrated bath, and its own entropy is counted in the energy. Bringing molecules together costs a gas's entropy here, so a barrier from the separate reactants probably grows too fast with temperature, by roughly 15 kJ/mol in 100 K, and these rates give no reliable activation energy."}, "known_errors": "These calculations missed their check against measurements, in every method. On 31 measured rates of molecules in water, ωB97M-V's barriers are 13 kJ/mol (17%) off on average, which is over a hundredfold in rate. It orders 49 of 53 clearly different pairs of molecules' rates rightly, but its differences are about as far off as the measured ones are large. Against 19 etch rates of Si, Ge and their compounds, each taken as one site's barrier, it's 27 kJ/mol (30%) off, and orders only 16 of 21 clear pairs rightly, so it doesn't predict selectivities. Its 22 activation energies are 30 kJ/mol (51%) too low on average. No molecule tested an oxidation, fluoride's attack on Si, or any bond of Si or Ge but Si–O, and nothing tested HfO₂, ZrO₂, a low-k film or any III–V compound but AlN. For Si–O bonds, ωB97M-V's barriers are 13 kJ/mol (19%) too high on average for four methylsiloxanes with H₃O⁺ and OH⁻, but 30 (30%) too low against six etch rates of silica. In our own tests, three new searches in place of the one, with an earlier and less thorough way of following them up, moved 102 barriers by 4 kJ/mol (6%) on average, 13 of them by over 10, and by at most 26. Converging and vibrating the structures again in a triple-zeta basis on every atom moved 21 smaller cases' barriers by 1.2 kJ/mol (1.4%) on average, and by at most 4. The forces leave out the grid's response. Adding it, on a finer grid, moved 34 structures' free energies by 0.3 kJ/mol on average (0.4% of a typical barrier), and by at most 3.", "separate_reactants": {"about": "The zero of every level is the cluster alone at 1 mol/L, and the etchant together with its waters at 1 mol/L, each in the continuum. The etchant's waters are arranged as in a further search, for forms with fewer hydrogen bonds, whose softer vibrations lower the free energy. ", "cluster": {"centre": "Si2", "centre's_charge": 1.41, "centre's_neighbours": [{"atoms": "Si2–O3", "group": "O(Si), which leaves", "length_ang": 1.636, "bond_order": 0.73, "charge": -1.02, "hydrogen_bonds_accepted": 0}, {"atoms": "Si2–O1", "group": "OH", "length_ang": 1.65, "bond_order": 0.77, "charge": -0.91, "hydrogen_bonds_accepted": 0, "angle_from_the_leaving_atom": 112}, {"atoms": "Si2–H6", "group": "H", "length_ang": 1.478, "bond_order": 0.87, "charge": -0.2, "angle_from_the_leaving_atom": 107}, {"atoms": "Si2–H7", "group": "H", "length_ang": 1.476, "bond_order": 0.88, "charge": -0.2, "angle_from_the_leaving_atom": 110}], "highest_filled_eV": -10.91, "lowest_empty_eV": 0.917, "imaginary_modes_counted_as_real_per_cm": ["26i"]}, "etchant_with_its_waters": {"molecules": "HF₂⁻ + 3 H₂O", "highest_filled_eV": -11.33, "imaginary_modes_counted_as_real_per_cm": ["52i"]}}, "mechanism": "associative: the centre takes a new group, and the bond breaks afterwards", "lowest_path_found": [{"point": "the reactants' complex", "molecules": "Si₂H₆O₂ + HF₂⁻ + 3 H₂O", "free_energy_at_25_C_kJ_per_mol": {"ωB97M-V": 30.8, "PBE0-D3(BJ)": 26.4, "r²SCAN-D4": 22.9, "LC-ωPBE-D3(BJ)": 33.7, "CCSD(T)": 35.9, "ωB97M-V in C-PCM": 31.1}, "energy_without_thermal_terms_by_ωB97M-V_kJ_per_mol": -42.2, "centre": "Si2", "centre's_charge": 1.37, "centre's_neighbours": [{"atoms": "Si2–O3", "group": "O(Si), which leaves", "length_ang": 1.652, "bond_order": 0.7, "charge": -1.01, "hydrogen_bonds_accepted": 1}, {"atoms": "Si2–O1", "group": "OH", "length_ang": 1.641, "bond_order": 0.78, "charge": -0.91, "hydrogen_bonds_accepted": 1, "angle_from_the_leaving_atom": 111}, {"atoms": "Si2–H11", "group": "H", "length_ang": 1.477, "bond_order": 0.88, "charge": -0.19, "angle_from_the_leaving_atom": 107}, {"atoms": "Si2–H12", "group": "H", "length_ang": 1.476, "bond_order": 0.89, "charge": -0.19, "angle_from_the_leaving_atom": 109}]}, {"point": "saddle 1", "what": "Between the two ends of its descents, Si2–F5 forms.", "unstable_mode_per_cm": "74i", "that_mode_mostly_changes": ["Si2–F5"], "free_energy_at_25_C_kJ_per_mol": {"ωB97M-V": 51.1, "PBE0-D3(BJ)": 51.6, "r²SCAN-D4": 46.5, "LC-ωPBE-D3(BJ)": 56.8, "CCSD(T)": 58.3, "ωB97M-V in C-PCM": 48.2}, "energy_without_thermal_terms_by_ωB97M-V_kJ_per_mol": -23.7, "centre": "Si2", "centre's_charge": 1.36, "centre's_neighbours": [{"atoms": "Si2–O3", "group": "O(Si), which leaves", "length_ang": 1.686, "bond_order": 0.65, "charge": -1.01, "hydrogen_bonds_accepted": 1}, {"atoms": "Si2–O1", "group": "OH", "length_ang": 1.669, "bond_order": 0.71, "charge": -0.89, "hydrogen_bonds_accepted": 1, "angle_from_the_leaving_atom": 100}, {"atoms": "Si2–F5", "group": "F", "length_ang": 2.341, "bond_order": 0.16, "charge": -0.64, "hydrogen_bonds_accepted": 1, "angle_from_the_leaving_atom": 178}, {"atoms": "Si2–H11", "group": "H", "length_ang": 1.473, "bond_order": 0.87, "charge": -0.2, "angle_from_the_leaving_atom": 104}, {"atoms": "Si2–H12", "group": "H", "length_ang": 1.47, "bond_order": 0.87, "charge": -0.2, "angle_from_the_leaving_atom": 101}]}, {"point": "intermediate 1", "what": "an adduct", "molecules": "Si₂H₆O₂F⁻ + HF + 3 H₂O", "free_energy_at_25_C_kJ_per_mol": {"ωB97M-V": 37.6, "PBE0-D3(BJ)": 35.3, "r²SCAN-D4": 30.8, "LC-ωPBE-D3(BJ)": 41.0, "CCSD(T)": 43.8, "ωB97M-V in C-PCM": 27.6}, "energy_without_thermal_terms_by_ωB97M-V_kJ_per_mol": -38.5, "centre": "Si2", "centre's_charge": 1.41, "centre's_neighbours": [{"atoms": "Si2–O3", "group": "O(Si), which leaves", "length_ang": 1.794, "bond_order": 0.51, "charge": -1.02, "hydrogen_bonds_accepted": 1}, {"atoms": "Si2–O1", "group": "OH", "length_ang": 1.702, "bond_order": 0.66, "charge": -0.88, "hydrogen_bonds_accepted": 1, "angle_from_the_leaving_atom": 90}, {"atoms": "Si2–F5", "group": "F", "length_ang": 1.769, "bond_order": 0.44, "charge": -0.69, "hydrogen_bonds_accepted": 0, "angle_from_the_leaving_atom": 179}, {"atoms": "Si2–H11", "group": "H", "length_ang": 1.491, "bond_order": 0.83, "charge": -0.26, "angle_from_the_leaving_atom": 92}, {"atoms": "Si2–H12", "group": "H", "length_ang": 1.486, "bond_order": 0.84, "charge": -0.25, "angle_from_the_leaving_atom": 90}], "imaginary_modes_counted_as_real_per_cm": ["3i"]}, {"point": "held point 1", "what": "No lower saddle was found for this part, in which Si2–O3 breaks and H16 moves from F6 to O3. In its place this is the structure relaxed with Si2–O3 held apart, from which DFT falls to the bonded side when it's let go.", "force_left_on_that_bond_eV_per_ang": 0.03, "free_energy_at_25_C_kJ_per_mol": {"ωB97M-V": 50.2, "PBE0-D3(BJ)": 47.0, "r²SCAN-D4": 41.7, "LC-ωPBE-D3(BJ)": 55.5, "CCSD(T)": 55.3, "ωB97M-V in C-PCM": 45.3}, "energy_without_thermal_terms_by_ωB97M-V_kJ_per_mol": -20.7, "centre": "Si2", "centre's_charge": 1.46, "centre's_neighbours": [{"atoms": "Si2–O3", "group": "OH(Si), which leaves", "length_ang": 3.369, "bond_order": 0, "charge": -0.96, "hydrogen_bonds_accepted": 0}, {"atoms": "Si2–O1", "group": "OH", "length_ang": 1.624, "bond_order": 0.81, "charge": -0.92, "hydrogen_bonds_accepted": 1, "angle_from_the_leaving_atom": 83}, {"atoms": "Si2–F5", "group": "F", "length_ang": 1.631, "bond_order": 0.6, "charge": -0.6, "hydrogen_bonds_accepted": 0, "angle_from_the_leaving_atom": 168}, {"atoms": "Si2–H11", "group": "H", "length_ang": 1.474, "bond_order": 0.87, "charge": -0.21, "angle_from_the_leaving_atom": 66}, {"atoms": "Si2–H12", "group": "H", "length_ang": 1.472, "bond_order": 0.88, "charge": -0.2, "angle_from_the_leaving_atom": 74}]}, {"point": "the products' complex", "molecules": "SiH₃OF₂⁻ + SiH₄O + 3 H₂O", "free_energy_at_25_C_kJ_per_mol": {"ωB97M-V": 11.9, "PBE0-D3(BJ)": 17.4, "r²SCAN-D4": 8.2, "LC-ωPBE-D3(BJ)": 22.9, "CCSD(T)": 16.6, "ωB97M-V in C-PCM": 8.5}, "energy_without_thermal_terms_by_ωB97M-V_kJ_per_mol": -69.7, "centre": "Si2", "centre's_charge": 1.45, "centre's_neighbours": [{"atoms": "Si2–O3", "group": "OH(Si), which leaves", "length_ang": 3.754, "bond_order": 0, "charge": -0.92, "hydrogen_bonds_accepted": 1}, {"atoms": "Si2–O1", "group": "OH", "length_ang": 1.686, "bond_order": 0.68, "charge": -0.88, "hydrogen_bonds_accepted": 1}, {"atoms": "Si2–F5", "group": "F", "length_ang": 1.791, "bond_order": 0.42, "charge": -0.65, "hydrogen_bonds_accepted": 1}, {"atoms": "Si2–F6", "group": "F", "length_ang": 1.736, "bond_order": 0.46, "charge": -0.67, "hydrogen_bonds_accepted": 0}, {"atoms": "Si2–H11", "group": "H", "length_ang": 1.485, "bond_order": 0.85, "charge": -0.25}, {"atoms": "Si2–H12", "group": "H", "length_ang": 1.486, "bond_order": 0.84, "charge": -0.26}]}], "barrier": {"at_25_C_kJ_per_mol": {"ωB97M-V": 51.1, "PBE0-D3(BJ)": 51.6, "r²SCAN-D4": 46.5, "LC-ωPBE-D3(BJ)": 56.8, "CCSD(T)": 58.3, "ωB97M-V in C-PCM": 48.2}, "range_over_the_methods_kJ_per_mol": 11.8, "that_range_as_percent_of_ωB97M-V's_barrier": 23, "by_ωB97M-V_it_runs": "from the separate reactants to saddle 1", "its_parts_by_ωB97M-V_kJ_per_mol": {"energy_in_a_vacuum": -53.6, "the_continuum": 30.0, "zero_point_energy": 13.3, "thermal_enthalpy": -6.4, "minus_T_times_entropy": 67.9}, "the_same_rise_by_the_structures'_B3LYP-D4_kJ_per_mol": 53.2}, "rates": [{"celsius": 25, "barrier_by_ωB97M-V_kJ_per_mol": 51.1, "log10_of_the_rate_per_second_with_1_mol_per_L_of_etchant": {"ωB97M-V": 3.8, "PBE0-D3(BJ)": 3.8, "r²SCAN-D4": 4.7, "LC-ωPBE-D3(BJ)": 2.8, "CCSD(T)": 2.6, "ωB97M-V in C-PCM": 4.4}, "log10_of_the_dilute_rate_constant_from_the_separate_reactants_by_ωB97M-V_L_per_mol_s": 3.8}, {"celsius": 80, "barrier_by_ωB97M-V_kJ_per_mol": 63.0, "log10_of_the_rate_per_second_with_1_mol_per_L_of_etchant": {"ωB97M-V": 3.5, "PBE0-D3(BJ)": 3.5, "r²SCAN-D4": 4.2, "LC-ωPBE-D3(BJ)": 2.7, "CCSD(T)": 2.5, "ωB97M-V in C-PCM": 4.0}}], "net_reaction": {"about": "That bond's reaction with the neutral reagent, between separate molecules in the continuum with no explicit water, each at 1 mol/L but for water, which is pure. Against eight measured equilibria, ωB97M-V's net reactions are 28 kJ/mol (109%) too favourable for the four in which HF replaces a borate's OH, and 6 (47%) off on average for the rest. Against the NBS tables (Wagman et al., J. Phys. Chem. Ref. Data 11, Suppl. 2, 1982), ωB97M-V in SMD hydrates a lone HF 14 kJ/mol (43%) too weakly, and a water 4 kJ/mol (16%) too strongly, which by itself makes the side with HF too high.", "smiles": "F + O[SiH2]O[SiH3] >> O[SiH2]F + O[SiH3]", "free_energy_at_25_C_kJ_per_mol": {"ωB97M-V": -28.9, "PBE0-D3(BJ)": -26.6, "r²SCAN-D4": -30.8, "LC-ωPBE-D3(BJ)": -26.2, "CCSD(T)": -26.7, "ωB97M-V in C-PCM": -25.6}, "energy_without_thermal_terms_by_ωB97M-V_kJ_per_mol": -25.7}, "other_saddles_or_held_points": {"about": "These are the structures' own B3LYP-D4 energies, with no thermal terms, above the reactants' complex. None is on the paths above.", "list": [{"between": ["intermediate 1", "an adduct"], "is_a_saddle": true, "energy_kJ_per_mol": 25.1, "changing_bonds_ang": ["O–H 1.30", "F–H 1.23", "O–H 1.13", "O–H 1.13"]}]}, "starts_in_the_search": 9862, "series": ["Si–OSiH₃, with OH or H on the centre, in which what changes is the number of H groups on the centre", "SiH₂(OH)–OSiH₃ with each etchant"], "structures_ang": {"the separate cluster": ["O -1.043 -1.173 1.556", "Si -1.150 -0.812 -0.051", "O 0.194 -0.055 -0.597", "Si 1.267 1.188 -0.461", "H -0.417 -1.856 1.844", "H -1.301 -2.042 -0.856", "H -2.314 0.089 -0.155", "H 2.068 1.238 -1.705", "H 2.157 0.955 0.702", "H 0.539 2.468 -0.278"], "the reactants' complex": ["O -1.469 -1.556 0.371", "Si 0.030 -2.206 0.213", "O 1.090 -1.111 -0.425", "Si 1.632 -0.558 -1.893", "F -1.910 0.037 2.385", "F -0.544 1.851 2.118", "O -0.668 2.570 -0.473", "O 1.916 0.719 1.728", "O -2.008 0.416 -1.659", "H 1.056 1.159 1.900", "H 0.572 -2.597 1.530", "H -0.100 -3.339 -0.724", "H 0.844 -1.182 -2.981", "H 3.062 -0.921 -2.032", "H 1.487 0.913 -1.926", "H -1.898 -0.299 -1.004", "H 0.247 2.544 -0.793", "H -0.604 2.337 0.483", "H -1.255 0.924 2.267", "H 1.716 0.086 1.016", "H -1.537 1.181 -1.257", "H -1.658 -0.967 1.152"], "saddle 1": ["O -1.464 0.038 -0.424", "Si -0.205 1.053 -0.834", "O 0.159 1.676 0.690", "Si -0.536 2.761 1.724", "F -0.696 0.132 -2.929", "F 0.278 -1.919 -3.262", "O 0.836 -3.354 -0.966", "O -0.386 -2.036 1.198", "O 1.612 -0.294 2.130", "H -1.867 -0.387 -1.199", "H -0.597 2.241 -1.612", "H 1.061 0.390 -1.177", "H -1.298 3.774 0.953", "H -1.453 2.061 2.656", "H 0.542 3.419 2.498", "H -0.178 -0.953 -3.113", "H 0.404 -2.893 -0.211", "H 0.620 -2.814 -1.754", "H -0.890 -1.363 0.694", "H 0.349 -1.518 1.597", "H 2.473 -0.468 1.721", "H 1.237 0.454 1.619"], "intermediate 1": ["O 0.757 -1.591 0.976", "Si 0.513 -2.153 -0.612", "O 0.173 -0.477 -1.155", "Si 1.174 0.733 -1.612", "F 0.814 -3.809 -0.068", "F 2.074 2.331 1.957", "O 0.238 0.773 2.120", "O -2.423 0.195 -1.046", "O -2.076 1.795 1.125", "H -2.939 -0.603 -0.856", "H 1.702 -2.259 -1.504", "H -0.852 -2.566 -1.030", "H 2.470 0.683 -0.886", "H 0.521 2.038 -1.333", "H 1.470 0.670 -3.069", "H -1.940 2.690 0.780", "H 1.299 1.668 2.000", "H -0.599 1.145 1.736", "H 0.410 -0.091 1.657", "H -1.479 -0.115 -1.113", "H -2.269 1.238 0.326", "H 0.965 -2.296 1.606"], "held point 1": ["O 0.251 -1.902 0.324", "Si 1.865 -1.837 0.158", "O 1.322 1.486 0.258", "Si 1.872 1.914 -1.227", "F 2.414 -3.362 -0.028", "F -0.856 2.440 0.974", "O -1.579 -1.242 2.397", "O -2.578 0.661 0.593", "O -1.424 -0.812 -1.353", "H -0.371 -1.534 -0.382", "H 2.281 -1.123 -1.062", "H 2.497 -1.360 1.399", "H 3.295 1.507 -1.323", "H 1.116 1.248 -2.323", "H 1.776 3.385 -1.441", "H 0.420 1.871 0.560", "H -2.042 -0.570 1.850", "H -0.867 -1.552 1.802", "H -1.928 1.429 0.748", "H -3.461 1.052 0.519", "H -2.059 -1.438 -1.732", "H -1.945 -0.260 -0.710"], "the products' complex": ["O -0.126 -0.662 0.919", "Si 0.754 -1.974 0.328", "O 1.058 1.654 1.243", "Si 2.671 1.816 0.928", "F -0.704 -2.661 -0.453", "F 2.183 -1.339 1.082", "O -2.502 0.234 -0.211", "O -1.091 2.678 -0.303", "O -2.295 -1.540 -2.279", "H -1.635 1.862 -0.308", "H 0.836 -3.204 1.156", "H 1.379 -1.863 -1.015", "H 3.044 1.231 -0.384", "H 2.930 3.277 0.894", "H 3.515 1.212 1.989", "H -1.777 -1.198 -3.024", "H 0.646 0.741 1.163", "H -3.360 0.146 0.231", "H -2.554 -0.329 -1.023", "H -0.302 2.426 0.220", "H -1.646 -2.016 -1.710", "H -1.025 -0.492 0.556"]}, "run_times": ["search by a learned potential (OrbMol-v2) plus a model of solvation, 2 runs (12 to 22 atoms): 333 to 960 s each on 16 vCPUs (AMD EPYC, Intel Xeon).", "convergence of saddles, with the descents to their ends, by B3LYP-D4 in C-PCM water, in PySCF, 5 runs (22 atoms): 425 to 1,595 s each on 8 vCPUs (AMD EPYC).", "relaxation of the lowest candidates by B3LYP-D4 in C-PCM water, in PySCF, 4 runs (22 atoms): 265 to 422 s each on 8 vCPUs (AMD EPYC).", "vibrations by B3LYP-D4 in C-PCM water, in PySCF, 5 runs (22 atoms): 311 to 473 s each on 16 vCPUs (AMD EPYC, Intel Xeon).", "def2-TZVPD single points in PySCF, in four functionals in SMD water, and in ωB97M-V also in C-PCM and a vacuum, 12 runs (2 to 22 atoms): 11 to 455 s each on 4 vCPUs (AMD EPYC, Intel Xeon).", "search by a learned potential (OrbMol-v2) plus a model of solvation, 4 runs (2 to 10 atoms): 11 to 256 s each on 4 vCPUs (AMD EPYC).", "relaxation of the lowest candidates by B3LYP-D4 in C-PCM water, in PySCF, 5 runs (2 to 12 atoms): 12 to 348 s each on 4 vCPUs (AMD EPYC, Intel Xeon).", "vibrations by B3LYP-D4 in C-PCM water, in PySCF, 5 runs (2 to 12 atoms): 7 to 189 s each on 4 vCPUs (AMD EPYC, Intel Xeon)."]}